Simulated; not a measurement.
{"formula": "Ba2Ca3Pt4", "space_group": "P2_1/c", "property": "orbital make-up of the electronic states", "method": {"name": "r²SCAN, with Löwdin's projections of the states", "program": "our DFT code", "known_error": "In our tests on 61 crystals, our DFT code and VASP agreed within 0.05 eV on a centre and 1 point on a share nine times in ten, but another choice of orbitals often changes a share by 10 to 60% of itself, and typically moves a centre by 0.1 eV, or by 0.3 for an early metal's d and 0.7 for a metal's p."}, "notes": ["Our DFT code projects the states on free atoms' orbitals, made orthogonal by Löwdin's method, and our own script averages over energy, so counts and shares are approximate.", "A shell's centre is the mean energy of the middle 80% of its filled states, over all its element's atoms, and its marks are the means around their 10% and 90% points. Its count includes its share of the bonds, so a formally empty shell has one too.", "Energies are from the Fermi level, and states are counted down to −12 eV, or −17 for Ba 5p. A shell may have gaps between its marks, so its centre is a mean and needn't be a level. Weight in a distant band can pull a mark far out, and the centre too.", "Densities of states are of both spins, and are converged to about 5%, except beside narrow peaks and in dips. Those at the Fermi level are averaged over about 0.1 eV, so beside a steep edge they take in its tail.", "The empty d shells of Ba and Ca are projected on for the shares, and not for the counts.", "The d shells of Ba and Ca are wide enough to take in part of the neighbours' states, so their weight at the Fermi level can be too high.", "These states are calculated without spin–orbit coupling, which would split Ba 5p and Pt 5d."], "caution": "Some of these results are doubtful; see the notes after them.", "structure": {"cell": {"a": 8.009, "b": 8.007, "c": 7.821, "beta": 108.81}, "sites": [["Ba", "4e", 0.3073, 0.1738, 0.4272], ["Ca", "2a", 0, 0, 0], ["Ca", "4e", 0.2502, 0.6745, 0.2503], ["Pt", "4e", 0.0002, 0.6226, 0.8761], ["Pt", "4e", 0.4128, 0.5375, 0.6238]], "relaxed_in": "r²SCAN", "starting_structure": "a calculated one from the Alexandria database"}, "values": {"filled_shells": {"Ba 5p": {"electrons_per_atom": 6.0, "centre_eV": -13.66, "lower_mark_eV": -13.9, "upper_mark_eV": -13.3}, "Pt 5d": {"electrons_per_atom": 9.5, "centre_eV": -2.71, "lower_mark_eV": -3.6, "upper_mark_eV": -1.8}}, "states_at_the_fermi_level_per_eV_per_atom": 0.37, "mean_states_per_eV_per_atom_in_ranges_from_the_fermi_level": {"−1.5 to 0 eV": 0.35, "−0.3 to 0 eV": 0.36, "0 to 0.3 eV": 0.39, "0 to 1.5 eV": 0.55}, "shares_at_the_fermi_level_percent": {"Ba 5d": 25, "Ca 3d": 22, "Pt 5d": 11, "the rest": 42}, "states_at_the_fermi_level_per_eV_per_atom_of_its_element": {"Ba 5d": 0.42, "Ca 3d": 0.24, "Pt 5d": 0.091}}, "ground_state": {"method": "r²SCAN", "program": "our DFT code", "energy_above_hull_meV_per_atom": 0, "magnetic_order": "none"}, "notes_on_the_results": {"notes": ["Within 1.5 eV of the Fermi level the density of states, per eV and atom and averaged over about 0.1 eV, is highest (0.98) at −1.30 eV. It stays above half of that from −1.68 to −1.18 eV, which reaches beyond those 1.5 eV. Unaveraged, it is under 0.002, as in a gap or a very light band, from about −1.12 to −0.72 eV.", "The rest of the states lies in shells that aren't named, such as most elements' outer s, or in no orbital, as between the atoms. At the Fermi level it is so large that the named shells are a poor description. Most metals' empty p shells aren't projected on, so their neighbours' counts and shares take in part of that weight."]}, "run_times": {"this_property": ["Our DFT code, r²SCAN single point with density of states, 2 runs (18 atoms, 5×5×5 k-mesh, 648-point k-mesh for the density of states): 87 s to 1.8 min each on 16 vCPUs (AMD EPYC).", "Of these, the runs added for the analysis of the shells (methods run: r²SCAN) used 23 vCPU-minutes.", "Of these, the runs added for the analysis of the Fermi level (methods run: r²SCAN) used 28 vCPU-minutes.", "A calculation may also rest on runs that weren't added for it."]}}